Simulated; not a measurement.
{"formula": "Lu5Ir4Ge10", "space_group": "P4/mbm", "property": "Mössbauer parameters", "of": {"nucleus": "193Ir"}, "method": {"name": "r²SCAN", "program": "dft", "known_error": "These runs use's own PAW data, which differ from the ground state's."}, "notes": ["Spin–orbit coupling is left out, which can move the gradients at and beside Lu and Ir. In our tests it moved some heavy elements' by next to nothing, and Bi's in Bi₂Se₃ by over half."], "values": {"sites": {"Ir": {"isomer_shift_mm_per_s": -0.03, "quadrupole_splitting_mm_per_s": -1.58, "Vzz_1e21_V_per_m2": -9.53, "asymmetry": 0.67, "Vzz_axis": "at right angles to c"}}}, "structure": {"cell": {"a": 12.857, "c": 4.25}, "sites": [["Lu", "2a", 0, 0, 0], ["Lu", "4h", 0.1159, 0.6159, 0.5], ["Lu", "4h", 0.3275, 0.8275, 0.5], ["Ir", "8i", 0.0189, 0.2462, 0], ["Ge", "4g", 0.4332, 0.9332, 0], ["Ge", "8i", 0.1651, 0.7999, 0], ["Ge", "8j", 0.0072, 0.1538, 0.5]], "relaxed_in": "r²SCAN", "starting_structure": "a calculated one from the Materials Project"}, "ground_state": {"method": "r²SCAN", "program": "dft", "energy_above_hull_meV_per_atom": 0, "magnetic_order": "none"}, "notes_on_the_results": {"notes": ["The parameters are for atoms at rest. Velocities are for the γ ray of 73 keV. The splitting has the sign of eQVzz, for the ground level's tabulated quadrupole moment Q of +751 mb (Stone, IAEA, INDC(NDS)-0833, 2021).", "By Löwdin's projections in the DFT code, Ir's d orbitals hold 8.08 electrons, and dxy + dx²−y² − (dxz + dyz)/2 − dz² is −0.05, with z along the axis of Vzz. These counts move charge from anions to cations, so they compare only between sites with like neighbours, and to about 0.03 electron. A positive imbalance makes Vzz more positive, but uneven p orbitals, which aren't counted, often outweigh it.", "The isomer shift is against Ir metal, from the density at the nucleus by a straight line that is fitted to the measured shifts of 7 sites. So few sites make the known error itself unsure, and five of them are complex ions, which we calculated in salts of our own choice."]}, "run_times": {"this_property": ["r²SCAN single point with electric field gradients (38 atoms, 144 k-points): 3.1 min on 4 vCPUs (Intel Xeon).", "r²SCAN single point with electric field gradients on a coarser k-mesh as a check (38 atoms, 80 k-points): 2.7 min on 4 vCPUs (Intel Xeon).", "r²SCAN single point (38 atoms, 126 k-points): 2.0 min on 16 vCPUs (Intel Xeon).", "Together these used 55 vCPU-minutes."]}}